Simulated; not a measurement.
{"formula": "AgBi3O6", "space_group": "Cmc2_1", "property": "orbital make-up of the electronic states", "method": {"name": "r²SCAN, with Löwdin's projections of the states", "program": "our DFT code", "known_error": "In our tests on 61 crystals, our DFT code and VASP agreed within 0.05 eV on a centre and 1 point on a share nine times in ten, but another choice of orbitals often changes a share by 10 to 60% of itself, and typically moves a centre by 0.1 eV, or by 0.3 for an early metal's d and 0.7 for a metal's p."}, "notes": ["Our DFT code projects the states on free atoms' orbitals, made orthogonal by Löwdin's method, and our own script averages over energy, so counts and shares are approximate.", "A shell's centre is the mean energy of the middle 80% of its filled states, over all its element's atoms, and its marks are the means around their 10% and 90% points. Its count includes its share of the bonds, so a formally empty shell has one too.", "What a shell has below the lowest energy that is counted, as in the 2s bands of N, O and F, is left out, so its count can be short.", "Energies are from the Fermi level, and states are counted down to −12 eV, or −17 for Bi 6s. A shell may have gaps between its marks, so its centre is a mean and needn't be a level. Weight in a distant band can pull a mark far out, and the centre too.", "Densities of states are of both spins, and are converged to about 5%, except beside narrow peaks and in dips. Those at the Fermi level are averaged over about 0.1 eV, so beside a steep edge they take in its tail.", "The rest of the states lies in shells that aren't named, such as most elements' outer s, or in no orbital, as between the atoms. Most metals' empty p shells aren't projected on, so their neighbours' counts and shares take in part of that weight.", "These states are calculated without spin–orbit coupling, which would split Bi 6p.", "The remaining notes are on the crystal's structure and ground state.", "r²SCAN puts Cu's and Ag's filled d levels too high, so such a compound's gap is typically 0.8 to 1.5 eV too narrow, and can close."], "structure": {"cell": {"a": 9.462, "b": 11.15, "c": 5.656}, "sites": [["Ag", "4a", 0, 0.1433, 0], ["Bi", "4a", 0, 0.3994, 0.4588], ["Bi", "8b", 0.1955, 0.1214, 0.5056], ["O", "4a", 0, 0.0252, 0.2909], ["O", "4a", 0, 0.2313, 0.6679], ["O", "8b", 0.1404, 0.4698, 0.7422], ["O", "8b", 0.1585, 0.2667, 0.2484]], "relaxed_in": "r²SCAN", "starting_structure": "a calculated one from the Alexandria database"}, "values": {"filled_shells": {"Ag 4d": {"electrons_per_atom": 9.5, "centre_eV": -3.57, "lower_mark_eV": -5.5, "upper_mark_eV": -1.6}, "Bi 6s": {"electrons_per_atom": 1.7, "centre_eV": -8.9, "lower_mark_eV": -10.7, "upper_mark_eV": -1.1}, "Bi 6p": {"electrons_per_atom": 1.3, "centre_eV": -4.39, "lower_mark_eV": -5.8, "upper_mark_eV": -2.2}, "O 2p": {"electrons_per_atom": 5.0, "centre_eV": -3.19, "lower_mark_eV": -6.2, "upper_mark_eV": -1.1}}, "states_at_the_fermi_level_per_eV_per_atom": 0.17, "mean_states_per_eV_per_atom_in_ranges_from_the_fermi_level": {"−1.5 to 0 eV": 0.4, "−0.3 to 0 eV": 0.26, "0 to 0.3 eV": 0.28, "0 to 1.5 eV": 0.13}, "shares_at_the_fermi_level_percent": {"O 2p": 66, "Bi 6s": 21, "Ag 4d": 6, "Bi 6p": 3, "the rest": 4}, "states_at_the_fermi_level_per_eV_per_atom_of_its_element": {"Ag 4d": 0.11, "Bi 6s": 0.12, "Bi 6p": 0.015, "O 2p": 0.18}}, "ground_state": {"method": "r²SCAN", "program": "our DFT code", "energy_above_hull_meV_per_atom": 94, "magnetic_order": "none"}, "notes_on_the_results": {"notes": ["Within 1.5 eV of the Fermi level the density of states, per eV and atom and averaged over about 0.1 eV, is highest (0.59) at the lower end of that range. Within 1.5 eV of the Fermi level it is lowest (0.000) at the upper end of that range.", "The remaining notes are on the crystal's structure and ground state.", "Another structure of this formula, one from Alexandria in space group P2_1/c, lies 56 meV per atom below the crystal."]}, "run_times": {"this_property": ["Our DFT code, r²SCAN single point with density of states (20 atoms, 175 k-points, 972-point k-mesh for the density of states): 56 s on 16 vCPUs (AMD EPYC)."]}}